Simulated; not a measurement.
{"film": "amorphous In–Zn oxide (In:Zn = 1:1)", "defect": "an oxygen vacancy", "method": "Plane-wave PAW DFT in VASP 6.6.1, with the potentials In_d, Ga_d_GW, Zn, O and H, at 450 eV, in a periodic amorphous cell of about 72 metal atoms, made self-consistent at the one k-point (¼, ¼, ¼). Each run begins with a rough one in PBEsol, which in a charged cell gives a BRMIX warning, as it starts from neutral atoms. Every run is a single point at a structure that r²SCAN relaxed in our DFT code, in a cell that a learned potential had quenched. A defect's structure is a minimum from a search about one site. It needn't be the lowest there, nor its charge the stable one. The cell has one defect for about 100 O, and a uniform background cancels any charge. Its O are matched to the perfect film's by the least movement, which also names any vacant site, and a distance from the defect is from the nearest of that site and its H. r²SCAN and LAK are meta-GGAs, and HSE06 is a screened hybrid. A shift is a core electron's binding energy, as XPS sees it, less its element's mean in the perfect cell. An initial-state shift has no hole, and is that of the depth of r²SCAN's 1s level, for the metals too. A shift with the hole comes from the cost in total energy of taking an electron from one atom's O 1s, In 3d, Ga 2p or Zn 2p shell and out of the cell, while the valence electrons relax, without spin, and the atoms and the other core electrons are held. That cost less the 1s level's depth is set against its mean over eight O, or two atoms of that metal, drawn at random from the perfect cell, and the difference is added to the initial-state shift. A defect's cell is aligned with the perfect one on the levels of the half of the atoms that lie furthest from the defect. The atoms described are any hydroxyl's O, the nearest metal to any H on metal and, where electrons are trapped, the nearby metal or pair of metals whose spheres gain most s electrons in r²SCAN. Beside an H, those must also match the metals that hold the electrons in our DFT code. If that leaves no O or no metal, the most changed one is added, which is that within 4 Å whose 1s level the defect moves most, up or down. In, Ga and Zn count as bonded to O within 2.65, 2.35 and 2.5 Å, and to H within 2.45, 2.2 and 2.25, and H to O within 1.3.", "film's_making": "The film is modelled by 7 cubic, periodic and stoichiometric cells of 162 atoms, with no surface and no hydrogen of their own. A learned potential cooled each from a melt, at 10 K/ps from 1,900 to 700 K, at no pressure. 5 more of this film's cells were dropped for beginning to crystallise. r²SCAN relaxed the cells to zero pressure, though a cube keeps a shear stress of about 1 GPa, and aged them: it put a vacancy (neutral, and +2) or a proton at each O, or a hydride beside each metal atom, relaxed, undid that and relaxed again, and kept any form that was over 0.04 eV lower with no O–O or metal–metal bond. A wider search can still find lower ones. A sputtered or ALD film isn't made so, and its structure may differ.", "known_errors": "An initial-state shift can have the wrong sign beside a defect: in our first 450 or so defects, r²SCAN's hole added 0.4 to 1.0 eV at a hydroxyl, and took 0.3 to 1.0 eV from a metal with trapped electrons, 0.2 ± 0.1 from a hydride's metal and 0.1 ± 0.2 from an O beside a vacancy. Beside a charged defect that was alone, with no free carriers, the shifts would be roughly 0.2 eV higher for each positive charge and lower for each negative one, which can be 100% of them, and that isn't added. The few drawn atoms leave the zero of the shifts with a hole unsure by about 0.04 eV, or 8% of a shift of 0.5 eV. In five defects' cells, a cutoff of 600 eV or four k-points moved r²SCAN's shifts by at most 0.01 eV, or 2% of their mean size. Between gases, such shifts were within about 5% of those of PySCF with all electrons, though each metal had only two or three gases. No larger cell was tried, and no second code has repeated a film.", "lab_check": "Against hydroxyls' measured O 1s shifts in eight crystalline hydroxides and oxyhydroxides, r²SCAN's were 14% (0.16 eV) off on average, mostly too small, which passes our bar of 25%. LAK's and HSE06's were 12% off. In amorphous InGaZnO₄, ZnGa₂O₄ and ZnAl₂O₄, seven separations of O 1s from a metal's line, less the same in that metal's own oxide, were 92% (0.23 eV) off in r²SCAN, which misses that bar, though the sources themselves scatter by 0.1 to 0.3 eV. The shifts of metal–metal bonds in GaSe and InSe had the right sign and were 33% too small, but are too few for a test. No shift at a vacancy or a hydride was checked.", "series": "XPS shifts: oxygen vacancies in amorphous In–Zn oxide (In:Zn = 1:1)", "cell": {"name": "cell 7, site 147", "atoms_with_no_defect": "In36 Zn36 O90", "side_Å": 12.81, "film's_density_g/cm³": 6.32}, "charge": "0", "metals_about_the_vacant_site_in_the_perfect_film": "InZn2", "atoms_within_4_Å_of_the_defect_or_described_below,_by_their_numbers_in_this_cell,_xyz_in_Å": "the vacant site: 0.00 0.00 0.00; Zn 37: 0.35 -1.20 -0.69; Zn 52: -1.55 0.59 -0.18; In 2: 1.53 0.88 0.70; O 103: 2.11 -1.98 0.03; O 102: 0.44 1.54 2.41; O 73: -1.50 2.39 -1.07; O 141: -0.76 -2.70 -1.32; O 81: 1.25 -1.48 -2.54; O 106: 1.81 2.75 -0.30; O 129: -2.84 1.31 1.16; O 110: -2.98 0.08 -1.52; O 127: 1.26 -1.11 2.91; Zn 56: -1.55 1.41 2.69; Zn 54: -0.50 -1.87 2.89; Zn 65: -2.53 -1.76 -1.71; O 116: 3.43 0.41 -0.78; Zn 64: 3.02 -1.25 -1.62; Zn 50: -0.04 3.62 -0.51; Zn 60: -1.99 1.43 -2.75; Zn 38: 0.73 -0.03 -3.66; O 132: -1.69 -0.41 3.31; O 87: 3.28 0.67 1.93; Zn 71: 2.85 1.89 -1.90; O 79: 1.46 1.71 -3.22; In 0: 3.04 -1.65 2.00", "atoms": [{"line": "O 1s of atom 102", "is": "the most changed O within 4 Å", "neighbours_(and_how_many_O_each_metal_has)": "Zn at 1.91 Å (4 O), Zn at 2.00 Å (4 O), Zn at 2.01 Å (4 O), In at 2.13 Å (4 O)", "from_the_defect_Å": 2.89, "in_the_perfect_film": "Zn at 1.90 Å (4 O), Zn at 1.98 Å (4 O), Zn at 2.00 Å (4 O), In at 2.13 Å (5 O)", "moved_from_there_Å": 0.11, "initial-state_shift_in_r²SCAN_eV": 0.06, "of_which_the_change_from_the_perfect_film_eV": 0.15, "shift_with_the_hole_eV": {"r²SCAN": 0.09, "LAK": 0.04, "HSE06": 0.03}}, {"line": "In 3d of atom 2", "is": "a metal with a share of the trapped electrons", "neighbours": "O at 2.13, 2.14, 2.15 and 2.45 Å; nearest metal Zn at 2.76 Å", "from_the_defect_Å": 1.9, "in_the_perfect_film": "O at 2.07, 2.11, 2.13, 2.14 and 2.42 Å; nearest metal Zn at 3.09 Å", "moved_from_there_Å": 0.18, "s_electrons_gained_in_r²SCAN": 0.05, "initial-state_shift_in_r²SCAN_eV": 0.55, "of_which_the_change_from_the_perfect_film_eV": 0.57, "shift_with_the_hole_eV": {"r²SCAN": 0.08, "LAK": 0.08, "HSE06": 0.07}}], "other_atoms_within_4_Å": {"columns": "the atom (and its neighbours), its distance from the defect in Å, its initial-state shift in r²SCAN, and the change in that from the perfect film, in eV", "rows": ["Zn 37 (3 O, was 4 O) 1.42 1.39 1.29", "Zn 52 (3 O, was 4 O) 1.67 0.95 1.01", "O 103 (In2Zn2) 2.89 0.25 0.06", "O 73 (InZn3) 3.02 -0.04 0.15", "O 141 (In2Zn2) 3.10 0.44 0.05", "O 81 (InZn3) 3.19 0.12 0.01", "O 106 (In2Zn2) 3.31 0.14 0.02", "O 129 (InZn3) 3.33 0.11 0.04", "O 110 (Zn4) 3.35 0.06 0.00", "O 127 (InZn2) 3.36 -0.47 -0.07", "Zn 56 (4 O) 3.41 -0.25 -0.06", "Zn 54 (4 O) 3.48 -0.32 0.02", "Zn 65 (4 O) 3.52 -0.05 -0.02", "O 116 (In2Zn2) 3.54 -0.01 -0.07", "Zn 64 (4 O) 3.65 0.26 -0.08", "Zn 50 (4 O) 3.65 0.00 -0.04", "Zn 60 (4 O) 3.68 0.12 0.02", "Zn 38 (4 O) 3.73 -0.01 -0.08", "O 132 (InZn2) 3.74 -0.38 0.01", "O 87 (In3Zn) 3.87 -0.09 -0.01", "Zn 71 (4 O) 3.91 -0.25 -0.01", "O 79 (InZn2) 3.93 -0.15 -0.01", "In 0 (6 O) 3.99 -0.45 -0.03"]}, "initial-state_shifts_in_r²SCAN_of_the_cell's_89_O": {"mean_change_from_the_perfect_film_of_the_13_within_4_Å_eV": 0.03, "greatest_eV": {"here": 0.85, "at_the_same_sites_in_the_perfect_film": 0.75}, "number_over_+0.8_eV": {"here": 1, "at_the_same_sites_in_the_perfect_film": 0}}, "mean_seconds_for_one_hole_on_16_vCPUs,_with_the_last_two_starting_from_r²SCAN's_orbitals": {"the start in PBEsol": 244, "r²SCAN": 534, "LAK": 564, "HSE06": 2388}, "run_times": ["r²SCAN ground state, with core levels and field gradients, in VASP, 2 runs (161 to 162 atoms): 557 to 746 s each on 16 vCPUs (AMD EPYC, Intel Xeon).", "single points with a core hole in r²SCAN, then LAK, then HSE06, in VASP, 2 runs (161 atoms): 3,412 to 4,049 s each on 16 vCPUs (AMD EPYC).", "LAK ground state, with core levels and field gradients, in VASP (161 atoms): 666 s on 16 vCPUs (Intel Xeon).", "HSE06 ground state, with core levels and field gradients, in VASP (161 atoms): 2,638 s on 16 vCPUs (AMD EPYC)."]}